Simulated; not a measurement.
{"subject": "Segregation of N as an interstitial to the coincidence interface of RuAl(110) with N-terminated TiN(111)", "series": ["Guests as interstitials at the coincidence interface of RuAl(110) with N-terminated TiN(111), in which the guest changes", "N as an interstitial at the interfaces of RuAl (CsCl type), in which the other material or the faces that meet changes"], "method": "Plane-wave PAW r²SCAN, at a cutoff of 510 eV, with no spin–orbit coupling, zero-point energy or entropy. The periodic cell has 303 sites and one guest for every 1.64 nm² of the interface, 8.9 Å from its images. Its size is fixed, and its second interface, whose atoms are held, is 12.1 Å away across the RuAl. The learned potential PET-MAD proposed forms at the interface from 66 starts. r²SCAN relaxed 7 of those forms, mostly the likeliest to be lowest. The perfect crystal, in a cell of 128 sites, was searched likewise. Throughout, the perfect crystal included, the guest is an added atom. It may prefer another sort of site, which isn't compared here. A guest beside a vacancy wasn't tried, and a large one may lie lower there. Nor was it tried on the sites of the TiN or inside that, where it may lie lower. Relaxations ran to 0.015 eV/Å, looser than the program's default, on 3 k-points with a Gaussian smearing of 0.25 eV. Each energy is a single point on 18 k-points, at a smearing of 0.15 eV, with a search for lower electronic states, extrapolated to no smearing. In those the program solves a few k-points and interpolates to the rest, which isn't its default, and the search's trials take a coarser mesh. The other cells' meshes are about as dense. The other methods are such single points on r²SCAN's lowest structures, scaled to their own volume of RuAl: PBEsol (480 eV, lengths × 0.9975) and RPBE (480 eV, lengths × 1.0131). Neighbours are an element's atoms up to 1.25 times as far as its nearest. A segregation energy is a form's energy less that of the guest's lowest form in the perfect crystal, so a negative one means that the interface binds it. Whether the guest would dissolve or precipitate isn't tested.", "known_errors": "In our tests on 6 cases at interfaces, twice the area moved the lowest segregation energy by 0.04 eV on average (8% of the mean size, and at most 0.11 eV), and the change in the work of separation by 0.07 eV on average (8% of the mean size, and at most 0.18 eV). Harder searches on other potentials found a form over 0.05 eV lower, in the bulk or at the interface, in none of 20 random cases, and on the faces in 4 of 20. None of those tests had a compound wire or SiO2. An added guest in a conducting compound has many forms. ", "lab_check": "Too few measurements could be compared to pass or fail our segregation energies at interfaces. Against the only one, a loosely measured enthalpy at Al's interface with Al₂O₃, r²SCAN bound the guest too weakly, by 57% of the measured size.", "clean_interface": {"method": "r²SCAN", "surface_cells_of_wire_and_partner": [13, 21], "angle_between_their_shortest_lattice_vectors_deg": 11.3, "wire_strain_percent": 0, "partner_principal_strains_percent": [1.7, -1.2], "wire_thickness_A": 12.1, "partner_thickness_A": 8.9, "wire_atoms_in_a_full_layer": 26, "wire_atoms_added_at_the_interface": 0, "wires_outer_layers": [{"atoms": 26, "spacing_from_the_partners_first_layer_A": 1.68}], "pairs_across_the_interface": {"Al-N": {"shortest_A": 1.88, "within_2.3_A": {"pairs_per_nm2": 9.2, "mean_A": 2.01}}, "Al-Ti": {"shortest_A": 2.77, "within_3.37_A": {"pairs_per_nm2": 12.8, "mean_A": 3.13}}, "Ru-N": {"shortest_A": 1.94, "within_2.6_A": {"pairs_per_nm2": 14.1, "mean_A": 2.15}}, "Ru-Ti": {"shortest_A": 2.65, "within_3.67_A": {"pairs_per_nm2": 20.2, "mean_A": 3.22}}}, "work_of_separation_J_m2": 2.64, "work_of_parting_one_layer_within_the_wire_J_m2": 4.56, "found_by": "learned potentials' searches over translations and the number of the wire's formula units, with the lowest forms relaxed in r²SCAN. The orientation and termination were chosen, and the interface was kept sharp."}, "in_the_perfect_crystal": [{"form": "interstitial", "r²SCAN": {"nearest_site_of_the_clean_cell_A": 1.49, "guest_to_neighbours_A": {"Al": [1.83, 1.83], "Ru": [2.1, 2.1, 2.1, 2.1]}, "guest_Voronoi_volume_A3": 8.0, "largest_move_of_the_host_A": 0.33, "guest_Bader_charge_e": -1.75, "guest_Hirshfeld_moment_muB": 0.0}, "PBEsol": {"guest_Hirshfeld_moment_muB": 0.0}, "RPBE": {"guest_Hirshfeld_moment_muB": 0.0}}], "at_the_interface": [{"form": "interstitial, 1.7 Å from the plane", "such_places_per_nm2": 0.61, "r²SCAN": {"nearest_site_of_the_clean_cell_A": 1.47, "guest_to_neighbours_A": {"Al": [1.86, 1.89], "Ru": [2.06, 2.12, 2.12, 2.14]}, "guest_Voronoi_volume_A3": 8.4, "largest_move_of_the_host_A": 0.41, "guest_Bader_charge_e": -1.73, "guest_Hirshfeld_moment_muB": 0.0, "segregation_energy_eV": -0.19}, "PBEsol": {"guest_Hirshfeld_moment_muB": 0.0}, "RPBE": {"guest_Hirshfeld_moment_muB": 0.0}}, {"form": "interstitial, 1.1 Å from the plane", "such_places_per_nm2": 0.61, "r²SCAN": {"nearest_site_of_the_clean_cell_A": 1.49, "guest_to_neighbours_A": {"Al": [1.81, 1.82], "Ru": [1.95, 2.06, 2.09]}, "guest_Voronoi_volume_A3": 8.6, "largest_move_of_the_host_A": 0.34, "guest_Bader_charge_e": -1.68, "guest_Hirshfeld_moment_muB": 0.0, "segregation_energy_eV": 0.3}}, {"form": "interstitial, 2.9 Å from the plane", "such_places_per_nm2": 0.61, "r²SCAN": {"nearest_site_of_the_clean_cell_A": 1.48, "guest_to_neighbours_A": {"Al": [1.82, 1.84], "Ru": [2.08, 2.1, 2.14, 2.19]}, "guest_Voronoi_volume_A3": 8.3, "largest_move_of_the_host_A": 0.35, "guest_Bader_charge_e": -1.77, "guest_Hirshfeld_moment_muB": 0.01, "segregation_energy_eV": 0.5}}, {"form": "interstitial, 2.9 Å from the plane", "such_places_per_nm2": 0.61, "r²SCAN": {"nearest_site_of_the_clean_cell_A": 1.47, "guest_to_neighbours_A": {"Al": [1.81, 1.83], "Ru": [2.1, 2.11, 2.11, 2.14]}, "guest_Voronoi_volume_A3": 8.1, "largest_move_of_the_host_A": 0.36, "guest_Bader_charge_e": -1.77, "guest_Hirshfeld_moment_muB": 0.0, "segregation_energy_eV": 0.54}}, {"form": "interstitial, on the plane", "such_places_per_nm2": 0.61, "r²SCAN": {"nearest_site_of_the_clean_cell_A": 1.37, "guest_to_neighbours_A": {"N": [1.39], "Al": [1.85]}, "guest_Voronoi_volume_A3": 8.0, "largest_move_of_the_host_A": 0.41, "guest_Bader_charge_e": -1.02, "guest_Hirshfeld_moment_muB": 0.0, "segregation_energy_eV": 1.61}}, {"form": "interstitial, on the plane", "such_places_per_nm2": 0.61, "r²SCAN": {"nearest_site_of_the_clean_cell_A": 1.29, "guest_to_neighbours_A": {"N": [1.34], "Al": [1.83]}, "guest_Voronoi_volume_A3": 8.1, "largest_move_of_the_host_A": 0.37, "guest_Bader_charge_e": -0.95, "guest_Hirshfeld_moment_muB": 0.0, "segregation_energy_eV": 1.62}}], "lowest_form": {"segregation_energy_eV": {"r²SCAN": -0.19, "PBEsol": -0.25, "RPBE": -0.21}, "agreement": "The methods agree on the sign. In r²SCAN, PBEsol and RPBE the interface binds the guest. They span 0.06 eV, or 24% of the largest."}, "cohesion": {"method": "The cell is parted between its two materials by 13 Å of vacuum, with a dipole correction, and relaxed. The change in the work of separation is the guest's energy on the faces less that in its lowest form at the interface (Rice and Wang's measure), so a positive one strengthens it and a negative one embrittles it. This is ideal brittle parting, with no plasticity, and it matters only as far as the guest gathers there. r²SCAN relaxed 7 of the potential's forms on the faces. The two materials stay joined at the cell's second interface.", "lab_check": "This sort missed its lab check, of the sign of a guest's effect on adhesion. With the guest in the lowest form that counted on either face, r²SCAN (in some cases r²SCAN+rVV10) had the right sign in 12 of 13 cases where it lowers a measured adhesion, and in 6 of 11 where it raises one (3 of 11 before we found values on oxides' faces unsound, and stopped counting them). With the guest kept on the wire's face those were 9 of 13 and 9 of 11. Most of the measurements are loose, and a bare face can be far more reactive than a real one.", "doubts": ["Some of these results are doubtful; see the notes after them."], "with_the_guest_on_the_face_of_the_wire": {"form": "added, 1.1 Å beyond the outermost plane of the face of RuAl", "r²SCAN": {"guest_to_neighbours_A": {"Ru": [1.85, 1.85], "Al": [2.01]}, "largest_move_of_the_host_A": 0.18, "guest_Bader_charge_e": -1.16, "guest_Hirshfeld_moment_muB": 0.0, "change_in_work_function_eV": 0.06, "segregation_energy_eV": -1.35}, "PBEsol": {"guest_Hirshfeld_moment_muB": 0.0}, "RPBE": {"guest_Hirshfeld_moment_muB": 0.0}, "change_in_work_of_separation_eV_per_guest": {"r²SCAN": -1.16, "PBEsol": -1.21, "RPBE": -1.36}, "at_this_coverage": {"r²SCAN": {"J_m2": -0.11, "percent_of_the_clean_work": -4.3}}, "agreement": "The methods agree on the sign. In r²SCAN, PBEsol and RPBE it lowers the work of separation of the interface. They span 0.20 eV, or 15% of the largest."}, "with_the_guest_on_the_face_of_the_other_material": {"form": "added, 2.1 Å beyond the outermost plane of the face of TiN", "r²SCAN": {"guest_to_neighbours_A": {"N": [1.09]}, "largest_move_of_the_host_A": 1.04, "guest_Bader_charge_e": 0.17, "guest_Hirshfeld_moment_muB": 0.0, "change_in_work_function_eV": -0.45, "segregation_energy_eV": 0.17}, "PBEsol": {"guest_Hirshfeld_moment_muB": 0.0}, "RPBE": {"guest_Hirshfeld_moment_muB": 0.0}, "change_in_work_of_separation_eV_per_guest": {"r²SCAN": 0.37, "PBEsol": -0.04, "RPBE": -0.48}, "at_this_coverage": {"r²SCAN": {"J_m2": 0.04, "percent_of_the_clean_work": 1.4}}, "agreement": "The methods disagree on the sign. In RPBE it lowers the work of this parting, which isn't the easiest. In r²SCAN it raises the work of this parting, which isn't the easiest. In PBEsol the value is within 0.05 eV of zero. They span 0.85 eV, or 177% of the largest."}, "notes_on_the_results": {"doubts": ["In r²SCAN, on the faces, the cell without the guest is magnetic, which may be an artefact."]}}, "structure": {"about": "The lowest form at the interface, relaxed in r²SCAN, in Å, from the guest outwards. The interface is normal to z.", "cell": [[-2.983, 8.436, 0.0], [-17.896, -4.218, 0.0], [0.043, -0.632, 20.997]], "atoms": "N 0.00 0.00 0.00; Al 0.15 -1.31 1.31; Al 0.02 1.26 -1.41; Ru -1.58 1.00 0.87; Ru 1.47 -1.00 -1.16; Ru 1.58 1.06 0.94; Ru -1.49 -1.01 -1.16; N 0.99 -0.13 2.62; Al 0.04 3.14 0.81; Al -0.05 -3.14 -1.19; Al -3.08 -1.03 0.87; Al 3.06 -1.10 0.87; N -1.98 0.50 2.72; Al 2.99 1.12 -1.27; Al -2.99 1.12 -1.30; Al -0.01 -0.98 -3.34; N -0.98 -2.15 2.67; Ru -1.60 -3.13 0.97; Ru 1.62 -3.16 0.80; Ru -1.51 3.22 -1.18; Ru 1.52 3.22 -1.21; N -0.01 2.71 2.68; Ru 1.51 1.11 -3.36; Ru -1.51 1.12 -3.36; Ti -0.66 -0.55 3.83; Ti 1.33 1.61 3.65; N 2.95 2.11 2.39; N 1.94 -2.80 2.73; Al -2.98 3.20 0.85; Al 2.99 3.21 0.79; Al -3.02 -3.12 -1.20; Al 3.00 -3.12 -1.31; Al 2.96 -1.00 -3.32; Al -2.98 -0.99 -3.31; Ti 2.31 -1.19 3.79; Ti -1.64 2.21 3.69; Al -0.02 3.25 -3.33; Ru 4.45 1.03 1.05; Ru 4.45 -1.00 -1.19; Ru -4.46 -1.01 -1.20; N 3.94 -0.64 2.55; Ru -4.53 1.10 0.81; Ru 1.46 -3.09 -3.31; Ru -1.51 -3.09 -3.30; Ti 0.33 -3.42 3.62; N -3.96 -1.64 2.55; N -0.32 1.09 4.99; Ti -3.65 0.05 3.65; N -2.95 3.30 2.74; Ti -2.63 -2.80 3.61; N 0.67 -1.74 5.01; Al 3.00 3.23 -3.30; Al -3.01 3.23 -3.31; Al 0.01 1.11 -5.45; Ru 4.53 -3.17 0.86; N -2.32 -1.13 4.98; Ru -4.60 -3.05 1.04; N 2.66 0.50 4.94; Ru 4.50 3.21 -1.12; Ru -4.50 3.21 -1.17; Ru 4.46 1.12 -3.33; Ti 0.28 4.44 3.58; Ru -4.50 1.11 -3.34; Ru -1.49 -1.00 -5.43; Ru 1.49 -1.00 -5.46; Ti 4.32 1.00 3.70; N -4.97 1.16 2.71; N -2.87 -4.48 2.54; N 1.97 4.89 2.72; Al 5.98 -1.04 0.80; Al -3.03 -5.27 0.81; Al -6.01 -0.97 0.76; Al 5.92 1.10 -1.24; N 1.66 3.27 4.96; N -3.31 1.66 4.99; Al -6.00 1.10 -1.28; Ti 3.29 3.81 3.68; Al -0.01 -3.11 -5.44; Ti 1.01 -0.03 6.20; Al -3.01 1.11 -5.44; Al 2.98 1.11 -5.46; Ru -4.49 -3.11 -3.31; Ru 4.48 -3.10 -3.34; N -1.32 -3.93 4.95; N -1.32 3.89 4.99; Ru 1.49 3.22 -5.41; Ru -1.51 3.22 -5.43; Ti -2.00 0.57 6.23; Ti -4.63 2.82 3.70; N 3.65 -2.35 4.96; Ti 5.26 -1.82 3.62; N 5.97 1.64 2.41; Ti -0.98 -2.27 6.18; Ti 0.03 2.74 6.17; Al 5.90 3.21 0.96; Al -5.98 -3.10 -1.21; Al 5.99 -3.10 -1.25; Al 5.94 -0.99 -3.30; Al -5.99 -1.00 -3.31; Al 2.95 -3.11 -5.43; Al -2.99 -3.10 -5.43; Ti -5.62 -2.19 3.53; Ru -4.52 -5.20 -1.14; N 4.99 4.24 2.60; Ru 4.48 5.36 0.96; Ru 4.45 -1.00 -5.44; Ru -4.50 -1.00 -5.40; Ti 1.98 -2.87 6.19; Ti 3.00 2.14 6.15; N -5.32 -0.55 4.91; N 4.62 2.67 4.92; N -4.31 -3.31 4.87; Ti 3.99 -0.64 6.15; N -0.65 -0.61 7.40; N 5.64 -0.14 4.89; Ti -3.97 -1.67 6.10; N 6.91 -1.37 2.50; N -7.00 -1.06 2.46; Al 5.95 3.23 -3.29; Al -5.99 3.22 -3.29; N -5.98 -3.95 2.42; Ru 7.45 1.03 1.00; Al 0.02 -1.00 -7.52; Ti -6.64 0.67 3.62; Ru -7.47 1.08 0.85; Ru 7.46 -0.97 -1.18; Ti -2.98 3.33 6.18; Ru -7.50 -1.03 -1.20; N 1.34 1.64 7.40; Ru 4.48 5.34 -3.30; Ru 4.47 3.23 -5.42; Ru -4.50 3.22 -5.43; Ti -4.65 -5.00 3.69; Ru -1.48 1.13 -7.54; Ru 1.50 1.14 -7.59; N 2.33 -1.21 7.39; N -1.65 2.22 7.43; Ti 6.28 3.22 3.70; Ti -4.98 1.16 6.17; Al -5.98 -5.27 0.92; Al 5.95 5.34 -1.17; Al -2.98 -1.00 -7.45; Al 5.93 1.11 -5.44; Ru 7.41 3.19 -1.15; N 0.34 -3.43 7.39; Al -0.03 3.22 -7.50; Ti 7.29 0.40 3.66; Al 2.97 5.33 -5.42; Ti -2.99 -4.48 6.14; Al -6.01 1.11 -5.44; Al 2.97 -1.00 -7.56; Ru -7.55 -3.04 1.10; N -3.64 0.03 7.37; Ru 7.43 1.11 -3.32; Ru -7.49 1.11 -3.31; N -2.66 -2.81 7.35; N -6.30 2.29 4.93; Ru -1.48 -3.14 -7.58; Ru 1.47 -3.13 -7.61; N -7.95 1.84 2.62; Al -5.99 -5.21 -3.28; N 4.32 1.03 7.35; Ti 4.97 -3.47 6.16; Al -5.98 -3.10 -5.42; Ti 5.95 1.56 6.13; Al 3.00 3.23 -7.49; Ti -0.34 1.05 8.64; Al -3.01 3.21 -7.52; Ru -7.47 -3.11 -3.31; Ru -4.49 -5.22 -5.41; N 6.62 -2.95 4.92; Ru -4.51 1.11 -7.55; Ru 4.43 1.13 -7.61; Ti 0.68 -1.77 8.70; N 3.31 3.84 7.38; Ti 2.66 0.47 8.57; Ti 4.96 4.34 6.13; Ti -2.31 -1.18 8.65; N 3.32 -3.99 7.40; Al 8.99 -1.05 0.88; Al 8.94 1.11 -1.23; Al -9.03 -0.97 0.82; N 7.95 3.76 2.51; Al -9.00 1.10 -1.20; Ru -7.47 -5.19 -1.12; N -7.30 -2.73 4.84; N -4.65 2.79 7.41; Ru 7.47 5.30 0.96; Ru 7.43 -1.00 -5.39; N 5.31 -1.79 7.36; N 8.87 0.93 2.51; N 7.61 2.06 4.88; Ti -6.97 -1.08 6.06; Ru -7.50 -0.99 -5.41; Ti 8.23 -2.43 3.58; Ru 4.44 -3.13 -7.56; Ru -4.48 -3.11 -7.56; Ti 6.96 -1.26 6.11; Ti -5.98 -3.85 6.10; Ti 1.67 3.30 8.61; N -5.65 -2.18 7.29; Ti -8.62 -1.57 3.63; Ti -3.34 1.67 8.75; Ti -1.32 -3.95 8.58; Ti -7.66 -4.42 3.63; Ti -1.28 3.90 8.64; N 6.62 4.91 4.89; Al 8.94 -0.99 -3.29; Al 5.91 -1.00 -7.49; Al 0.05 1.08 -9.54; Al -8.99 -1.00 -3.30; Al -6.01 -1.00 -7.46; N -8.31 0.09 4.88; Al 5.96 5.34 -5.43; N -6.31 -5.53 4.89; Ru 7.43 5.34 -3.28; Ti 3.70 -2.31 8.69; Ru -1.51 -0.99 -9.57; Ru 7.43 3.23 -5.41; N 0.99 -0.07 9.76; Ru 1.44 -0.97 -9.68; N -6.64 0.62 7.30; N 8.61 -0.74 4.87; N -1.00 -2.35 9.64; Al -2.96 1.06 -9.49; N -1.95 0.56 9.80; N -4.65 -5.03 7.34; Al 5.94 3.24 -7.49; Al -0.02 -3.07 -9.63; Ti 4.63 2.70 8.58; Al -5.97 3.21 -7.52; N 0.08 2.77 9.76; Ti -5.33 -0.57 8.63; Ti -4.33 -3.33 8.58; N 6.29 3.21 7.34; Ti -7.98 1.76 6.11; Al 3.01 1.12 -9.69; Ru 4.45 5.33 -7.54; Ti 5.65 -0.12 8.59; N 7.29 0.42 7.32; Ti -9.63 1.25 3.58; N 9.89 -1.83 2.53; N 2.04 -2.91 9.74; Ru 1.46 3.30 -9.73; Ru -1.44 3.14 -9.83; Al -2.97 -3.09 -9.53; N 3.95 -0.54 9.67; N -3.98 -1.67 9.56; Al 2.91 -3.06 -9.61; N 2.97 2.06 9.85; Al 8.93 1.11 -5.42; Al -8.98 1.12 -5.43; Ru -4.43 -1.01 -9.54; Ru -7.46 -5.22 -5.39; Ru 7.41 1.12 -7.52; Ti 7.93 3.73 6.08; Ru 4.44 -1.03 -9.69; Ru -7.51 1.11 -7.60; Ti 8.91 0.96 6.10; N -2.98 3.43 9.85; Al -5.94 -5.21 -7.50; Ti -6.33 2.28 8.69; N -4.99 1.10 9.73; Ru -7.49 -3.11 -7.55; N -3.10 -4.48 9.73; Ru -4.41 3.13 -9.77; Ru 4.45 3.29 -9.77; Al 5.94 1.12 -9.52; N 8.28 -2.39 7.32; Ti 6.68 -2.92 8.65; Al 2.93 5.36 -9.53; Al -5.95 1.09 -9.60; N -8.64 -1.60 7.28; N -7.63 -4.41 7.30; N 5.02 -3.37 9.77; Ti -7.31 -2.73 8.57; Al 8.90 -0.98 -7.42; N 5.98 1.57 9.86; Ti 7.61 2.09 8.62; Al -6.00 -3.12 -9.56; Al -9.02 -0.99 -7.50; N 5.00 4.34 9.74; Ti 9.94 -1.86 6.10; Ru -4.44 -5.22 -9.68; Ti 6.65 4.89 8.52; N -6.98 -1.02 9.57; Ti -8.31 0.05 8.50; N 6.98 -1.19 9.56; Ru 7.45 5.36 -7.58; N -6.01 -3.80 9.55; Ti -6.28 -5.56 8.72; N -9.63 1.23 7.29; Ru 7.38 -0.95 -9.59; Ru -7.44 -0.96 -9.58; Ti 8.66 -0.73 8.68; Al 5.89 5.37 -9.57; Ru 7.37 3.26 -9.66; N -7.97 1.61 9.64; Al 8.88 1.17 -9.52; N 7.96 3.81 9.67; N 8.97 1.00 9.62; Ru -7.58 -5.21 -9.53; Al -9.01 1.16 -9.75; N 9.97 -1.92 9.56"}, "run_times": ["relaxations with the learned potential PET-MAD, which propose the guest's sites, 3 runs (128 to 303 atoms): 101 to 738 s each on 16 vCPUs (AMD EPYC).", "r²SCAN relaxation, 2 runs (128 to 129 atoms): 128 to 190 s each on 8 vCPUs (AMD EPYC).", "r²SCAN single point, with a search for lower electronic states, in the DFT code, 12 runs (128 to 304 atoms): 37 to 243 s each on one H200.", "PBEsol stresses of the perfect crystal, for its lattice, in the DFT code (2 atoms): 5 s on 16 vCPUs (AMD EPYC).", "PBEsol single point, with a search for lower electronic states, in the DFT code (129 atoms): 23 s on one H100.", "PBEsol single point, with a search for lower electronic states, in the DFT code, 7 runs (128 to 304 atoms): 22 to 68 s each on one H200.", "RPBE stresses of the perfect crystal, for its lattice, in the DFT code (2 atoms): 5 s on 16 vCPUs (AMD EPYC).", "RPBE single point, with a search for lower electronic states, in the DFT code, 7 runs (129 to 304 atoms): 22 to 74 s each on one H200.", "RPBE single point, with a search for lower electronic states, in the DFT code (128 atoms): 24 s on one H100.", "r²SCAN relaxation, 10 runs (303 to 304 atoms): 514 to 1,024 s each on 16 vCPUs (AMD EPYC, Intel Xeon).", "r²SCAN single point, with a search for lower electronic states, in the DFT code (303 atoms): 1,248 s on 32 vCPUs (AMD EPYC).", "r²SCAN relaxation, 14 runs (303 to 304 atoms): 22 to 49 s each on one H200."]}